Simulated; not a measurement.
{"formula": "Cs2KAlH6", "space_group": "Fm-3m", "property": "spin–orbit splittings at the band edges", "method": {"name": "r²SCAN with spin–orbit coupling", "program": "dft", "known_error": "In our tests on 11 semiconductors with no atom heavier than tellurium, r²SCAN's split-off energies were typically 5% under the measured ones (in Carrier and Wei, arXiv:cond-mat/0403409), while its gaps are usually too narrow, and its spin splittings have had only one test against measurement (Sakano et al., arXiv:1205.3005)."}, "notes": ["The bands, and so the gap, were made self-consistent with spin–orbit coupling, with no atom moved.", "The crystal has an inversion, which with time reversal keeps every level twofold, so no band's spins are split.", "Coordinates of k are in the reciprocal axes of the conventional cell.", "The remaining notes are on the crystal's structure and ground state.", "The gap in r²SCAN is typically 20 to 30% too narrow, by our tests."], "structure": {"cell": {"a": 8.842}, "sites": [["Cs", "8c", 0.25, 0.25, 0.25], ["K", "4a", 0, 0, 0], ["Al", "4b", 0.5, 0.5, 0.5], ["H", "24e", 0.299, 0, 0]], "relaxed_in": "r²SCAN", "starting_structure": "a calculated one from the Alexandria database"}, "values": {"r²SCAN_gap_without_the_coupling_eV": 3.5, "r²SCAN_gap_with_the_coupling_eV": 3.5, "valence_top_at": "near k = (0.67, 0.67, 0)", "conduction_bottom_at": "Γ", "valence_spin_splitting_meV": 0, "valence_spin_splitting_coefficient_α_eV_Å": 0, "conduction_spin_splitting_meV": 0, "conduction_spin_splitting_coefficient_α_eV_Å": 0}, "ground_state": {"method": "r²SCAN", "program": "dft", "energy_above_hull_meV_per_atom": 0, "magnetic_order": "none"}, "notes_on_the_results": {"notes": ["Without the coupling, neither edge is a threefold level that lies clear of the other bands, so no split-off energy is given."]}, "run_times": {"this_property": ["r²SCAN+SOC single point with band energies (10 atoms, 4×4×4 k-mesh, with a search for the band edges over many further k-points): 3 s on 16 vCPUs (AMD EPYC)."]}}